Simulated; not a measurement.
{"series": "Ta on B's site in different crystals, at a charge of 0, as a scatterer of heat", "what_changes": "the host, in order of its own conductivity", "about": "These values are gathered from the members' own records, and the series may have further members that aren't given here. A pair of members is compared in the methods that have both. The methods disagree on it if two put it in opposite orders, each by more than any stated margin, and it's otherwise too close to tell if one is within that margin. Signs are counted likewise. A percentage is null where the mean size is within the margin. Agreement between methods doesn't show that they're right.", "quantities": [{"quantity": "the thermal resistivity that 1e20 defects per cm³ add at 300 K, in m K/kW", "methods_and_checks": ["Each value is from VASP's force constants in that method, our T-matrix for one defect, and phono3py's Boltzmann equation, with our own sum over the three lowest branches. HSE06 and PBEsol take part of their force constants from r²SCAN, so the three aren't independent. Scattering by free carriers is left out, and for dopants that give them the measured added resistivity is typically four times r²SCAN's. For other impurities r²SCAN's is typically off by a factor of 1.6, either way. Both missed our pass mark of 1.5. Defects nearly always lower the conductivity, so the tally of signs says little here."], "members": [{"member": "BP", "r²SCAN": 7.32, "HSE06": 7.0, "PBEsol": 7.36}, {"member": "cubic BN", "note": "It's rough in HSE06 and PBEsol, for a reason that its own record gives.", "r²SCAN": 2.42, "HSE06": 2.19, "PBEsol": 2.14}], "agreement": {"all methods": {"on_each_member's_sign": {"agree": 2, "disagree": 0}, "on_each_pair's_order": {"agree": 1, "disagree": 0}}, "HSE06 against r²SCAN": {"on_each_member's_sign": {"agree": 2, "disagree": 0}, "on_each_pair's_order": {"agree": 1, "disagree": 0}, "mean_difference": -0.275, "mean_absolute_difference_as_percent_of_the_mean_size": 5.6, "mean_absolute_difference_in_changes_between_members_as_percent_of_their_mean_size": 1.8}, "PBEsol against r²SCAN": {"on_each_member's_sign": {"agree": 2, "disagree": 0}, "on_each_pair's_order": {"agree": 1, "disagree": 0}, "mean_difference": -0.12, "mean_absolute_difference_as_percent_of_the_mean_size": 3.3, "mean_absolute_difference_in_changes_between_members_as_percent_of_their_mean_size": 6.5}}}, {"quantity": "the fall in the conductivity, as a mean over directions, at 300 K with 1e20 defects per cm³, in per cent", "methods_and_checks": ["Each value is from VASP's force constants in that method, our T-matrix for one defect, and phono3py's Boltzmann equation, with our own sum over the three lowest branches. HSE06 and PBEsol take part of their force constants from r²SCAN, so the three aren't independent. Scattering by free carriers is left out, and for dopants that give them the measured added resistivity is typically four times r²SCAN's. For other impurities r²SCAN's is typically off by a factor of 1.6, either way. Both missed our pass mark of 1.5. Defects nearly always lower the conductivity, so the tally of signs says little here."], "members": [{"member": "BP", "r²SCAN": 76.8, "HSE06": 78.2, "PBEsol": 77.8}, {"member": "cubic BN", "note": "It's rough in HSE06 and PBEsol, for a reason that its own record gives.", "r²SCAN": 65.6, "HSE06": 65.8, "PBEsol": 64.3}], "agreement": {"margin": 1.0, "all methods": {"on_each_member's_sign": {"agree": 2, "disagree": 0}, "on_each_pair's_order": {"agree": 1, "disagree": 0}}, "HSE06 against r²SCAN": {"on_each_member's_sign": {"agree": 2, "disagree": 0}, "on_each_pair's_order": {"agree": 1, "disagree": 0}, "mean_difference": 0.8, "mean_absolute_difference_as_percent_of_the_mean_size": 1.1, "mean_absolute_difference_in_changes_between_members_as_percent_of_their_mean_size": 10.7}, "PBEsol against r²SCAN": {"on_each_member's_sign": {"agree": 2, "disagree": 0}, "on_each_pair's_order": {"agree": 1, "disagree": 0}, "mean_difference": -0.15, "mean_absolute_difference_as_percent_of_the_mean_size": 1.6, "mean_absolute_difference_in_changes_between_members_as_percent_of_their_mean_size": 20.5}}}, {"quantity": "the guest's mean stiffness against being moved alone, as a change in per cent from that of the atom that it replaces", "methods_and_checks": ["Each value is from VASP's force constants in that method, our T-matrix for one defect, and phono3py's Boltzmann equation, with our own sum over the three lowest branches. HSE06 and PBEsol take part of their force constants from r²SCAN, so the three aren't independent. Scattering by free carriers is left out, and for dopants that give them the measured added resistivity is typically four times r²SCAN's. For other impurities r²SCAN's is typically off by a factor of 1.6, either way. Both missed our pass mark of 1.5."], "members": [{"member": "BP", "r²SCAN": 30.0, "HSE06": 23.0, "PBEsol": 24.0}, {"member": "cubic BN", "note": "It's rough in HSE06 and PBEsol, for a reason that its own record gives.", "r²SCAN": 9.0, "HSE06": 0.0, "PBEsol": -11.0}], "agreement": {"margin": 2.0, "all methods": {"on_each_member's_sign": {"agree": 1, "disagree": 1}, "on_each_pair's_order": {"agree": 1, "disagree": 0}}, "HSE06 against r²SCAN": {"on_each_member's_sign": {"agree": 1, "disagree": 0, "too_close_to_tell": 1}, "on_each_pair's_order": {"agree": 1, "disagree": 0}, "mean_difference": -8.0, "mean_absolute_difference_as_percent_of_the_mean_size": 41.0, "mean_absolute_difference_in_changes_between_members_as_percent_of_their_mean_size": 9.5}, "PBEsol against r²SCAN": {"on_each_member's_sign": {"agree": 1, "disagree": 1}, "on_each_pair's_order": {"agree": 1, "disagree": 0}, "mean_difference": -13.0, "mean_absolute_difference_as_percent_of_the_mean_size": 66.7, "mean_absolute_difference_in_changes_between_members_as_percent_of_their_mean_size": 66.7}}}]}